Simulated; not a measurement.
{"formula": "NiSO4", "space_group": "Cmcm", "property": "relaxed structure and ground state", "method": {"name": "RPBE", "program": "dft", "in_general": "The crystal is relaxed with density functional theory in a plane-wave PAW code, using RPBE, a GGA functional, with spin. DFT starts from a learned potential's guess (PET-MAD or PET-OMat) where that lies near the starting structure, and from the starting structure too where the guess goes far. A few collinear magnetic orders are tried wherever a moment survives, and the relaxation keeps the starting symmetry unless such an order lowers it. All this is at 0 K, for perfectly ordered crystals, without zero-point energy, spin–orbit coupling, a Hubbard U or long-range dispersion forces."}, "structure": {"cell": {"a": 5.262, "b": 8.092, "c": 6.603}, "sites": [["Ni", "4a", 0, 0, 0], ["S", "4c", 0, 0.3455, 0.25], ["O", "8f", 0, 0.247, 0.0617], ["O", "8g", 0.2354, 0.4574, 0.25]], "relaxed_in": "RPBE", "starting_structure": "a measured one from the Crystallography Open Database", "before_relaxation": {"space_group": "Cmcm", "cell": {"a": 5.155, "b": 7.842, "c": 6.338}, "sites": [["Ni", "4a", 0, 0, 0], ["S", "4c", 0, 0.36, 0.25], ["O", "8f", 0, 0.25, 0.05], ["O", "8g", 0.25, 0.48, 0.25]]}}, "values": {"volume_Å3_per_atom": 11.71, "density_g_per_cm3": 3.66, "formation_energy_eV_per_atom": -0.943, "band_gap_eV": 1.23, "least_direct_gap_eV": 1.4, "magnetic_order": "antiferromagnetic", "net_spin_moment_μB_per_formula_unit": 0.0, "largest_atomic_spin_moment_μB": 1.6}, "measured": ["Measured at an unlisted temperature: a = 5.155 Å, b = 7.842 Å and c = 6.338 Å (Dimaras, Acta Crystallographica 10, 313, 1957; COD 2310561). The relaxed volume is 9.7% larger. In the measured cell, the relaxed fractional coordinates put every atom within 0.20 Å of its measured place. One S atom's 4 nearest O in the measured crystal lie at a mean of 1.56 Å, and in the relaxed one the same atoms lie at a mean of 1.51 Å. Either the calculation or the measurement may be at fault, since published coordinates are often much less sure than the cell."], "notes_on_the_results": {"notes": ["Relaxed NiSO₄: space group Cmcm, 12 atoms in the primitive cell, 11.71 Å³ per atom, 3.66 g/cm³", "Neighbours: Ni has 6 O (2 at 2.04 and 4 at 2.19 Å) [NiO₆ octahedron, angles 79 to 101°]. S has 4 O (2 at 1.48 and 2 at 1.53 Å). O1 has 1 S at 1.48 Å and 1 Ni at 2.04 Å (S–O–Ni 134°). O2 has 1 S at 1.53 Å and 2 Ni at 2.19 Å. The shortest Ni–Ni distance is 3.30 Å.", "DFT ends in this structure both from the starting structure and from a learned potential's guess.", "Formation energy: −0.943 eV per atom, from ferromagnetic fcc Ni (space group Fm-3m), orthorhombic S₈ (space group Fddd) and O₂ molecules.", "Magnetism: antiferromagnetic, with no net moment. Spins are opposed in all of the Ni–Ni pairs at 3.30 Å. The spins form alternating (001) layers, 3.3 Å apart. The moments within atomic spheres, whose radii are about 0.4 of each atom's shortest bond and so grow with it, are Ni ±1.60 μB.", "This is the lowest state found from ten collinear starts. On the structure relaxed from parallel spins, rougher runs with fewer k-points give the states these energies in meV per Ni, by the share of Ni–Ni pairs that are opposed: this order (all at 3.30 Å and none at 4.83 Å), −28; none at 3.30 Å and all at 4.83 Å, −26; all at 3.30 Å and half at 4.83 Å, −24; half at 3.30 Å and half at 4.83 Å, −22; parallel, 0. With each relaxed and with the full k-points, this state lies 28 meV per Ni below parallel spins. The list leaves out further states, from −18.9 up.", "Band gap (RPBE): 1.23 eV, indirect, from the zone-boundary point k = (0, 1, 0) to the zone-boundary point k = (0.5, 0.5, 0.5). The least direct gap is 1.40 eV, at a point near k = (0.51, 0.34, 0.35). Here k is in the reciprocal axes of the conventional cell."]}, "run_times": {"this_calculation": ["RPBE single point, 19 runs: from 5 s (12 atoms, 96 k-points, light settings) to 22 s (24 atoms, 42 k-points, spin-polarised, light settings) on 4 vCPUs (Intel Xeon), summing to 3.9 min.", "RPBE single point (12 atoms, 320 k-points, spin-polarised): 6 s on 16 vCPUs (AMD EPYC).", "RPBE relaxation, 3 runs (12 atoms, spin-polarised): from 9 s (60 k-points, 6 steps) to 15 s (72 k-points, 8 steps) on 4 vCPUs (Intel Xeon), summing to 37 s.", "RPBE relaxation (12 atoms, 144 k-points, spin-polarised, 2 steps): 4 s on 16 vCPUs (AMD EPYC).", "RPBE single point with band energies, 3 runs (12 atoms, 320 k-points, spin-polarised): from 6 s (bands at 30 k-points) to 15 s (bands at 42 k-points) on 16 vCPUs, summing to 31 s.", "Together these used 29 vCPU-minutes."]}}